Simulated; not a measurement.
{"formula": "La3Ni2", "space_group": "R-3c", "property": "Bader charges", "method": {"name": "r²SCAN, with Bader's analysis of the density", "program": "our DFT code", "known_error": "In our tests on over 100 crystals, our DFT code's and VASP's mean charges of an element differed by 0.01 e in the median, and by about 0.3 e at most, in perchlorates, where our DFT code's match a calculation with all the electrons."}, "notes": ["A Bader charge is not an oxidation state: in a salt it's usually smaller, and in an alloy it also counts how the atoms share the space.", "Our own script averages the atoms' charges, and gives any maximum of the density on a bond between two like atoms of a non-metal or metalloid to those atoms.", "Electrons between the atoms, as in an electride, count as an atom's unless the density has a maximum there."], "caution": "The crystal's structure or ground state is in some doubt; see the notes after the results.", "values": {"mean_charges_e": {"La": 0.93, "Ni": -1.33}, "mean_basin_volumes_Å3": {"La": 28.7, "Ni": 24.1}, "electrons_outside_the_atoms_per_formula_unit": 0.12}, "structure": {"cell": {"a": 6.998, "c": 19.221}, "sites": [["La", "18e", 0.3684, 0, 0.25], ["Ni", "12c", 0, 0, 0.186]], "relaxed_in": "r²SCAN", "starting_structure": "a calculated one from the Alexandria database"}, "ground_state": {"method": "r²SCAN", "program": "our DFT code", "energy_above_hull_meV_per_atom": 47, "magnetic_order": "none"}, "notes_on_the_results": {"notes": ["The density has maxima away from the nuclei, whose 0.12 electrons per formula unit belong to no atom.", "The remaining notes are on the crystal's structure and ground state.", "Another structure of this formula, one built by analogy with a form of Gd₃Ni₂, in space group C2/m, lies 43 meV per atom below the crystal."]}, "run_times": {"this_property": ["Our DFT code, r²SCAN single point with Bader charges (10 atoms, 7×7×7 k-mesh): 46 s on 4 vCPUs (Intel Xeon)."]}}